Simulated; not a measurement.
{"material": "amorphous Al₀.₈Si₀.₂O₁.₃₇N₀.₁₅ on GaN", "family": "amorphous insulators on GaN and silicon carbide", "design": {"channel": "GaN", "host": "Al", "guest": "Si", "share": 0.2, "nitrogen": 0.1}, "what": "one cell of amorphous Al₀.₈Si₀.₂O₁.₃₇N₀.₁₅", "formula": "Al40N8O68Si10", "method": "Quenched from the melt with the learned potential PET-MAD, which also gave the vibrations, and relaxed with its cell in r²SCAN (our DFT code). The gap with vibrations is from one snapshot, so its difference from the gap at rest is noisy. A gap is at Γ. It passes over one filled level for every 20 anions, and up to as many empty ones that are spread over fewer than ten atoms. Our DFT code is version 0.2.0, and VASP is version 6.6.1, in our patched build r10. PET-MAD gives forces in two ways, as the gradient of its energy and by a quicker direct prediction, which needn't agree with it. This cell was quenched with the gradient, and the glasses in the method's own check against measurements with the direct forces. The optical permittivity is from r²SCAN in VASP.", "check_against_measurements": {"summary": "Barriers for holes were compared with 18 photoemission values from three groups, mostly of simple oxides on GaN. A change of insulator within one group's values was 0.63 eV off, against 1.03 eV for predicting no change, but among the metal oxides alone it was hardly better than predicting no change. Barriers for electrons failed the same check (1.6 eV off, no better than no change), and oxynitrides, the interface's own dipole and the other properties are unchecked.", "properties": {"barrier for holes": {"bar": "missed, with an error in a change of 0.63 eV, where 0.5 was allowed and predicting no change gives 1.03", "least_change_taken_as_resolved": "0.65 eV"}}, "failed": {"barrier for electrons": "an error in a change of 1.63 eV, against a bar of 0.50 and 1.60 for predicting no change"}}, "known_limit": "Against 12 measured cases on GaN and SiC, ten of this method's conduction edges were within about 0.8 eV, as often high as low. MgO's was about 3 eV too low, and that of an oxide of Al and Ti 1.5 eV too high. So a change in the barrier for electrons between insulators was no better than predicting none.", "caveats": ["By our own rule, a cell is partly crystallised if its cations' strongest Bragg peak is over half a perfect crystal's. Glassy ones have 0.15 to 0.4 of it, and some lie between.", "The hybrid's gaps of these glasses can miss those of real films by about 2 eV either way. Silica's is 9.9 eV against a measured 8.9 (Afanas'ev and Stesmans, 2000), and MgO's barriers on GaN are 2.3 eV for holes and 0.1 for electrons, against a measured 1.2 and 2.8 (Supardan and colleagues, 2019)."], "quench_ps": 13.8, "partly_crystallised": false, "density_g_cm3": 2.754, "optical_permittivity_zz": 2.654, "gap_ev": {"r2scan": 3.802, "hse06": 4.79, "dielectric_dependent_pbe0": 6.705, "dielectric_dependent_pbe0_with_vibrations": 6.631}, "cations": {"Al": {"anions_around": 4.4, "median_bond_angstrom": 1.82}, "Si": {"anions_around": 4.0, "median_bond_angstrom": 1.639}}, "largest_force_left_ev_angstrom": 0.043, "structure_from_learned_potential": {"lattice_angstrom": [[11.597, 0.0, 0.0], [0.0, 11.597, 0.0], [0.0, 0.0, 11.597]], "sites_fractional": [["O", 0.8006, 0.8632, 0.0735], ["O", 0.1729, 0.2582, 0.8802], ["Si", 0.5852, 0.3499, 0.302], ["O", 0.4562, 0.6744, 0.2117], ["Al", 0.8929, 0.1901, 0.0069], ["Si", 0.1041, 0.2106, 0.2176], ["O", 0.9369, 0.3299, 0.943], ["Al", 0.4002, 0.4937, 0.755], ["Al", 0.6311, 0.2103, 0.0687], ["O", 0.3302, 0.6082, 0.8265], ["O", 0.9688, 0.2096, 0.1839], ["O", 0.3965, 0.5951, 0.416], ["Al", 0.329, 0.7536, 0.1552], ["Al", 0.5861, 0.7224, 0.1481], ["O", 0.034, 0.5607, 0.5682], ["Al", 0.9062, 0.1181, 0.5554], ["O", 0.2064, 0.9969, 0.9666], ["Si", 0.4127, 0.8832, 0.7829], ["N", 0.4048, 0.0738, 0.296], ["Al", 0.74, 0.6016, 0.036], ["O", 0.2822, 0.8372, 0.8111], ["O", 0.0921, 0.6812, 0.7434], ["O", 0.312, 0.4898, 0.2263], ["Al", 0.7158, 0.1943, 0.7836], ["O", 0.805, 0.4787, 0.5782], ["O", 0.1587, 0.0826, 0.1667], ["Al", 0.055, 0.3442, 0.8477], ["O", 0.8155, 0.2197, 0.6386], ["O", 0.5096, 0.2746, 0.3952], ["O", 0.3581, 0.1767, 0.9096], ["O", 0.4431, 0.9344, 0.6562], ["Al", 0.9931, 0.7968, 0.7247], ["Al", 0.1075, 0.593, 0.2303], ["O", 0.1289, 0.2073, 0.35], ["O", 0.5306, 0.4761, 0.2766], ["O", 0.3433, 0.359, 0.7715], ["Al", 0.8324, 0.1796, 0.2494], ["Al", 0.0881, 0.8059, 0.2558], ["O", 0.0678, 0.891, 0.6353], ["O", 0.0859, 0.4926, 0.867], ["N", 0.8768, 0.7428, 0.6185], ["O", 0.2211, 0.9748, 0.5283], ["Al", 0.5928, 0.0041, 0.6137], ["O", 0.7163, 0.3764, 0.3496], ["Al", 0.9557, 0.6737, 0.4936], ["O", 0.3251, 0.3994, 0.9952], ["O", 0.9946, 0.3747, 0.7108], ["O", 0.6652, 0.641, 0.7198], ["Al", 0.4677, 0.653, 0.9105], ["O", 0.6648, 0.8662, 0.6727], ["Al", 0.3354, 0.9015, 0.9857], ["O", 0.041, 0.769, 0.4152], ["Al", 0.1147, 0.4731, 0.4761], ["O", 0.0531, 0.8847, 0.1116], ["Al", 0.7985, 0.6103, 0.6682], ["Al", 0.9316, 0.8914, 0.0085], ["O", 0.4926, 0.0745, 0.5152], ["O", 0.5789, 0.2849, 0.1831], ["O", 0.8462, 0.6107, 0.398], ["O", 0.6096, 0.0985, 0.7327], ["O", 0.883, 0.5495, 0.7784], ["N", 0.3461, 0.913, 0.1458], ["O", 0.5168, 0.5068, 0.8579], ["Al", 0.4822, 0.9986, 0.1758], ["Al", 0.3483, 0.0408, 0.5822], ["N", 0.4444, 0.9653, 0.8932], ["O", 0.8282, 0.1378, 0.8705], ["Al", 0.2671, 0.0001, 0.2591], ["Si", 0.4935, 0.5959, 0.5188], ["O", 0.4977, 0.7622, 0.7927], ["N", 0.2078, 0.7102, 0.2324], ["O", 0.144, 0.934, 0.3258], ["Si", 0.5894, 0.7489, 0.6827], ["Si", 0.7403, 0.9125, 0.1906], ["O", 0.1767, 0.2947, 0.1414], ["Al", 0.8107, 0.8955, 0.5986], ["Al", 0.8414, 0.6942, 0.2705], ["Al", 0.5022, 0.1103, 0.9074], ["N", 0.7538, 0.0428, 0.2439], ["O", 0.0616, 0.1393, 0.5671], ["O", 0.0763, 0.5019, 0.3416], ["O", 0.445, 0.5149, 0.6178], ["Si", 0.1002, 0.0097, 0.0605], ["O", 0.8909, 0.5804, 0.9969], ["O", 0.6006, 0.6715, 0.0043], ["Al", 0.804, 0.0033, 0.3887], ["Al", 0.1333, 0.0289, 0.6539], ["O", 0.3764, 0.7421, 0.005], ["Al", 0.9333, 0.0317, 0.8237], ["Al", 0.2184, 0.1063, 0.851], ["O", 0.7144, 0.4633, 0.9816], ["O", 0.5989, 0.874, 0.1789], ["O", 0.1246, 0.712, 0.9622], ["Si", 0.4358, 0.1564, 0.4113], ["O", 0.94, 0.87, 0.8552], ["N", 0.6013, 0.2421, 0.912], ["O", 0.8732, 0.0098, 0.6808], ["O", 0.9264, 0.9605, 0.4758], ["O", 0.2713, 0.0814, 0.7103], ["O", 0.6179, 0.5639, 0.4699], ["O", 0.0758, 0.0731, 0.7904], ["O", 0.1151, 0.513, 0.1005], ["Al", 0.0313, 0.5378, 0.7254], ["Al", 0.847, 0.3623, 0.6679], ["Al", 0.8474, 0.4534, 0.9024], ["O", 0.7229, 0.65, 0.1809], ["Al", 0.7447, 0.4973, 0.4374], ["O", 0.9796, 0.6907, 0.2109], ["O", 0.7945, 0.8363, 0.3006], ["O", 0.5113, 0.727, 0.5696], ["O", 0.3176, 0.1757, 0.4921], ["N", 0.9759, 0.0516, 0.9987], ["O", 0.8566, 0.1548, 0.4051], ["O", 0.7118, 0.9806, 0.5088], ["Al", 0.0489, 0.5875, 0.988], ["Al", 0.2392, 0.4235, 0.1147], ["O", 0.7787, 0.2197, 0.102], ["O", 0.5452, 0.083, 0.0643], ["Al", 0.0871, 0.9068, 0.473], ["Al", 0.6174, 0.3958, 0.8846], ["Al", 0.1704, 0.2225, 0.491], ["Al", 0.212, 0.7037, 0.841], ["Si", 0.4172, 0.5539, 0.2847], ["Si", 0.3099, 0.3086, 0.8941], ["O", 0.7482, 0.367, 0.7901], ["O", 0.1755, 0.3615, 0.5399]]}, "structure_after_r2scan": {"lattice_angstrom": [[11.229, 0.045, 0.244], [0.045, 11.841, -0.062], [0.244, -0.062, 11.618]], "sites_fractional": [["O", 0.8251, 0.8459, 0.0701], ["O", 0.1683, 0.2527, 0.882], ["Si", 0.5844, 0.3585, 0.2981], ["O", 0.4593, 0.6863, 0.216], ["Al", 0.8822, 0.1919, 0.9942], ["Si", 0.1134, 0.2049, 0.2305], ["O", 0.9276, 0.3304, 0.9363], ["Al", 0.3848, 0.503, 0.7696], ["Al", 0.626, 0.2168, 0.0657], ["O", 0.3163, 0.6113, 0.857], ["O", 0.9748, 0.2235, 0.2221], ["O", 0.39, 0.6035, 0.4186], ["Al", 0.3356, 0.7729, 0.1616], ["Al", 0.5904, 0.7341, 0.1453], ["O", 0.0462, 0.5592, 0.5736], ["Al", 0.8982, 0.1095, 0.5586], ["O", 0.2077, 0.995, 0.9631], ["Si", 0.4067, 0.8818, 0.7802], ["N", 0.4178, 0.0812, 0.3027], ["Al", 0.7305, 0.5909, 0.0421], ["O", 0.2719, 0.8353, 0.8003], ["O", 0.0946, 0.6785, 0.7474], ["O", 0.3085, 0.5066, 0.2272], ["Al", 0.7123, 0.1962, 0.7807], ["O", 0.8134, 0.4749, 0.5728], ["O", 0.1617, 0.0931, 0.1517], ["Al", 0.0542, 0.3419, 0.8432], ["O", 0.8113, 0.2186, 0.6427], ["O", 0.5164, 0.2819, 0.3981], ["O", 0.3597, 0.1721, 0.897], ["O", 0.444, 0.9304, 0.6517], ["Al", 0.9985, 0.7929, 0.7153], ["Al", 0.1125, 0.6028, 0.2272], ["O", 0.1671, 0.1507, 0.3447], ["O", 0.5305, 0.485, 0.2759], ["O", 0.337, 0.3657, 0.7758], ["Al", 0.8316, 0.1767, 0.2548], ["Al", 0.0875, 0.8134, 0.2511], ["O", 0.0763, 0.8858, 0.6263], ["O", 0.088, 0.488, 0.8675], ["N", 0.8847, 0.7374, 0.6112], ["O", 0.2261, 0.9836, 0.5163], ["Al", 0.5945, 0.9988, 0.6192], ["O", 0.7208, 0.3822, 0.3389], ["Al", 0.9697, 0.6617, 0.478], ["O", 0.3248, 0.3814, 0.0017], ["O", 0.9993, 0.3756, 0.7078], ["O", 0.6649, 0.6376, 0.7147], ["Al", 0.4646, 0.6609, 0.9149], ["O", 0.6671, 0.8619, 0.6782], ["Al", 0.3449, 0.9181, 0.998], ["O", 0.0406, 0.7732, 0.4072], ["Al", 0.1133, 0.4732, 0.4685], ["O", 0.0591, 0.892, 0.109], ["Al", 0.8053, 0.6078, 0.6636], ["Al", 0.9688, 0.8237, 0.0016], ["O", 0.5052, 0.0801, 0.5193], ["O", 0.5679, 0.2954, 0.1791], ["O", 0.8357, 0.6134, 0.3977], ["O", 0.6033, 0.0949, 0.7412], ["O", 0.8821, 0.5507, 0.7787], ["N", 0.3524, 0.9283, 0.155], ["O", 0.511, 0.5131, 0.8578], ["Al", 0.4934, 0.0072, 0.1788], ["Al", 0.3551, 0.041, 0.5789], ["N", 0.4468, 0.964, 0.8861], ["O", 0.8187, 0.1344, 0.8674], ["Al", 0.2643, 0.024, 0.2705], ["Si", 0.4801, 0.5966, 0.5262], ["O", 0.4899, 0.7587, 0.7886], ["N", 0.2089, 0.7182, 0.2243], ["O", 0.1419, 0.9365, 0.3193], ["Si", 0.5915, 0.7461, 0.6803], ["Si", 0.7592, 0.909, 0.1817], ["O", 0.1892, 0.3091, 0.1934], ["Al", 0.8163, 0.8888, 0.5962], ["Al", 0.8375, 0.6945, 0.2704], ["Al", 0.5101, 0.1064, 0.8934], ["N", 0.7702, 0.0362, 0.2381], ["O", 0.0572, 0.1348, 0.5682], ["O", 0.0634, 0.5464, 0.3579], ["O", 0.4032, 0.5425, 0.6297], ["Si", 0.0925, 0.0175, 0.0565], ["O", 0.8836, 0.5677, 0.9996], ["O", 0.5992, 0.6723, 0.005], ["Al", 0.8052, 0.9957, 0.3859], ["Al", 0.1321, 0.0246, 0.6504], ["O", 0.3761, 0.7607, 0.0081], ["Al", 0.929, 0.0227, 0.8346], ["Al", 0.2147, 0.1007, 0.8483], ["O", 0.7014, 0.4596, 0.9828], ["O", 0.6104, 0.8805, 0.1696], ["O", 0.0843, 0.7128, 0.9664], ["Si", 0.4481, 0.1621, 0.4171], ["O", 0.9524, 0.8643, 0.8525], ["N", 0.5974, 0.2467, 0.9092], ["O", 0.8697, 0.0029, 0.6842], ["O", 0.9289, 0.9594, 0.4757], ["O", 0.2722, 0.0763, 0.7068], ["O", 0.6006, 0.5318, 0.4887], ["O", 0.0727, 0.0663, 0.7873], ["O", 0.1166, 0.5108, 0.1042], ["Al", 0.0357, 0.5377, 0.7279], ["Al", 0.8491, 0.3599, 0.6623], ["Al", 0.838, 0.4514, 0.8961], ["O", 0.7185, 0.651, 0.1822], ["Al", 0.7411, 0.4943, 0.4384], ["O", 0.9787, 0.6942, 0.2006], ["O", 0.7971, 0.8363, 0.2989], ["O", 0.5214, 0.7248, 0.563], ["O", 0.3272, 0.1816, 0.5041], ["N", 0.9766, 0.0693, 0.9958], ["O", 0.8429, 0.1464, 0.4129], ["O", 0.7112, 0.9684, 0.5098], ["Al", 0.0414, 0.5716, 0.9928], ["Al", 0.2447, 0.4221, 0.1246], ["O", 0.7781, 0.2207, 0.1073], ["O", 0.5494, 0.0861, 0.0583], ["Al", 0.0893, 0.9062, 0.4662], ["Al", 0.6072, 0.3974, 0.8827], ["Al", 0.1731, 0.2023, 0.4848], ["Al", 0.2017, 0.7126, 0.8496], ["Si", 0.4169, 0.5676, 0.2856], ["Si", 0.309, 0.3008, 0.8933], ["O", 0.7453, 0.3726, 0.7859], ["O", 0.1537, 0.3437, 0.4891]]}, "run_times": ["r²SCAN and HSE06 on the channel's crystal in our DFT code (4 atoms): 11 s on 16 vCPUs (Intel Xeon).", "melt and quench of the insulator on the channel with PET-MAD, 10 runs (303 atoms): 729 to 2,901 s each on 16 vCPUs (AMD EPYC, Intel Xeon).", "r²SCAN relaxation of the stack in our DFT code, 10 runs (393 atoms): 311 to 972 s each on 16 vCPUs (AMD EPYC, Intel Xeon).", "melt, quench and vibrations of the glass with PET-MAD, on its energy's gradient, 6 runs (126 atoms): 3,563 to 4,155 s each on 4 vCPUs (AMD EPYC).", "r²SCAN relaxation of the glass in our DFT code, 6 runs (126 atoms): 113 to 587 s each on 16 vCPUs (AMD EPYC, Intel Xeon).", "levels of the glass in our DFT code, once with HSE06 and twice with dielectric-dependent PBE0, 6 runs (126 atoms): 143 to 424 s each on 16 vCPUs (AMD EPYC, Intel Xeon)."]}